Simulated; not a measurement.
{"formula": "Ca8MgCu2", "space_group": "C2/m", "property": "relaxed structure and formation energy", "method": {"name": "r²SCAN", "program": "dft", "known_error": "On alloys and other crystals with few anions or none in our tests, it missed measured formation enthalpies by 0.05 eV per atom and volumes by 1.5% on average. Its competing phases and elements may have used any of our builds. Put on one zero, their energies agreed within 0.13 meV per atom in nine of ten, but about one magnetic run in fifty ended in another state."}, "notes": ["A learned potential took the relaxation's first steps, and DFT finished it. No distortion of lower symmetry was looked for, except any that an order of spins or orbitals brings, so the crystal may be unstable against one.", "The hull is built from a list of measured and predicted phases of these elements, in the same method. Most of those were relaxed by a learned potential and then loosely by DFT, which in a few left the potential's cell as it was.", "In our tests the cohesive energies of 22 transition metals missed by 0.4 eV per atom on average, and a compound carries its elements' errors in proportion.", "The states at the Fermi level are averaged over about 0.1 eV.", "A label such as Ca1 counts that element's sites, in the structure's order.", "The formation energy is relative to fcc Ca, hcp Mg and fcc Cu.", "Our list of phases has no other structure of this formula, so none was compared."], "values": {"formation_energy_eV_per_atom": 0.004, "energy_above_hull_meV_per_atom": 67, "cohesive_energy_eV_per_atom": 2.38, "band_gap_eV": 0.0, "states_at_fermi_level_per_eV_per_atom": 0.73, "unenhanced_sommerfeld_coefficient_mJ_per_K2_per_mol_of_atoms": 1.72, "density_g_per_cm3": 2.14, "volume_Å3_per_atom": 33.31, "magnetic_order": "none", "dimensions_of_bonding": 3, "is_polar": false, "nearest_neighbours_Å": {"Ca–Cu": 3.07, "Ca–Mg": 3.41}, "neighbours": {"Ca1": "2 Cu at 3.07 Å (145° apart), 1 Mg at 3.41 Å and 8 Ca at 3.66 to 3.90 Å", "Ca2": "2 Cu at 3.12 Å (108° apart), 1 Mg at 3.49 Å and 8 Ca at 3.59 to 4.03 Å", "Ca3": "2 Cu at 3.09 and 3.10 Å (108° apart), 8 Ca at 3.56 to 4.03 Å and 2 Mg at 3.84 and 3.91 Å", "Mg": "12 Ca at 3.41 to 3.91 Å [cuboctahedron]", "Cu": "8 Ca at 3.07 to 3.12 Å [square antiprism]"}, "lowest_mixture_of_other_formulas": [{"formula": "Ca2Cu", "space_group": "Pnma", "share_of_atoms": 0.545, "formation_energy_eV_per_atom": -0.084, "structure_is_from": "the Materials Project"}, {"formula": "Ca", "share_of_atoms": 0.318}, {"formula": "CaMg2", "space_group": "P6_3/mmc", "share_of_atoms": 0.136, "formation_energy_eV_per_atom": -0.131, "structure_is_from": "the Materials Project"}], "energy_above_that_mixture_meV_per_atom": 67}, "structure": {"cell": {"a": 9.388, "b": 13.734, "c": 5.86, "beta": 104.09}, "sites": [["Ca", "4g", 0, 0.2483, 0], ["Ca", "4i", 0.3823, 0, 0.2], ["Ca", "8j", 0.1954, 0.1316, 0.5852], ["Mg", "2a", 0, 0, 0], ["Cu", "4h", 0, 0.3159, 0.5]], "relaxed_in": "r²SCAN", "before_relaxation": {"source": "a calculated one from the Alexandria database", "space_group": "C2/m", "cell": {"a": 9.37, "b": 13.793, "c": 5.854, "beta": 104.41}, "sites": [["Ca", "4g", 0, 0.2467, 0], ["Ca", "4i", 0.3825, 0, 0.198], ["Ca", "8j", 0.1965, 0.1307, 0.5846], ["Mg", "2a", 0, 0, 0], ["Cu", "4h", 0, 0.3152, 0.5]]}}, "notes_on_the_results": {"notes": ["No moments survive from a start with parallel spins. The first, coarse run had moments, which died in the relaxation."]}, "run_times": {"relaxation_and_ground_state": ["The learned potential PET-MAD, first guess at the structure, which DFT may not use (11 atoms): 12 s on 4 vCPUs (AMD EPYC).", "r²SCAN single point, 2 runs (11 atoms): 17 s (96 k-points, light settings) and 27 s (24 k-points, spin-polarised) on 4 vCPUs (AMD EPYC).", "r²SCAN single point, 2 runs (11 atoms): 13 s (96 k-points, spin-polarised, light settings) and 14 s (288 k-points) on 16 vCPUs (AMD EPYC).", "r²SCAN relaxation, 2 runs (11 atoms, 120 k-points, spin-polarised, 5 steps): 39 to 40 s each on 16 vCPUs.", "r²SCAN single point with band energies (11 atoms, 150 k-points, bands at 186 k-points): 20 s on 16 vCPUs (AMD EPYC).", "Together these used 37 vCPU-minutes."]}}